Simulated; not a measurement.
{"formula": "C6H4CdNO5P", "space_group": "P2_1/c", "property": "spin–orbit splittings at the band edges", "method": {"name": "r²SCAN with spin–orbit coupling", "program": "dft", "known_error": "In our tests on 11 semiconductors with no atom heavier than tellurium, r²SCAN's split-off energies were typically 5% under the measured ones (in Carrier and Wei, arXiv:cond-mat/0403409), while its gaps are usually too narrow, and its spin splittings have had only one test against measurement (Sakano et al., arXiv:1205.3005)."}, "notes": ["The bands, and so the gap, were made self-consistent with spin–orbit coupling, with no atom moved.", "The crystal has an inversion, which with time reversal keeps every level twofold, so no band's spins are split.", "The remaining notes are on the crystal's structure and ground state.", "The gap in r²SCAN+rVV10 is typically 20 to 30% too narrow, by our tests."], "values": {"r²SCAN_gap_without_the_coupling_eV": 2.77, "r²SCAN_gap_with_the_coupling_eV": 2.77, "valence_top_at": "Γ", "conduction_bottom_at": "Γ", "valence_spin_splitting_meV": 0, "valence_spin_splitting_coefficient_α_eV_Å": 0, "conduction_spin_splitting_meV": 0, "conduction_spin_splitting_coefficient_α_eV_Å": 0}, "structure": {"cell": {"a": 9.277, "b": 8.74, "c": 9.828, "beta": 102.84}, "sites": [["N", "4e", 0.1895, 0.2374, 0.4534], ["H", "4e", 0.2351, 0.5482, 0.1753], ["H", "4e", 0.2737, 0.0756, 0.0715], ["H", "4e", 0.3704, -0.0086, 0.2883], ["H", "4e", 0.4682, 0.6154, 0.4626], ["Cd", "4e", 0.045, 0.7091, 0.5197], ["C", "4e", 0.2132, 0.1179, 0.3759], ["C", "4e", 0.3012, 0.17, 0.0106], ["C", "4e", 0.3533, 0.0889, 0.3511], ["C", "4e", 0.3813, 0.678, 0.1232], ["C", "4e", 0.4423, 0.1909, 0.9902], ["C", "4e", 0.4681, 0.1885, 0.4061], ["P", "4e", 0.0555, 0.5034, 0.7982], ["O", "4e", 0.0407, 0.0143, 0.1404], ["O", "4e", 0.0752, 0.5598, 0.1493], ["O", "4e", 0.0984, 0.6661, 0.8418], ["O", "4e", 0.2997, 0.7091, 0.6011], ["O", "4e", 0.3471, 0.5477, 0.1719]], "relaxed_in": "r²SCAN+rVV10", "starting_structure": "a measured one from the Crystallography Open Database"}, "ground_state": {"method": "r²SCAN+rVV10", "program": "dft", "energy_above_hull_meV_per_atom": 209, "magnetic_order": "none"}, "notes_on_the_results": {"notes": ["Without the coupling, neither edge is a threefold level that lies clear of the other bands, so no split-off energy is given."]}, "run_times": {"this_property": ["r²SCAN single point, 2 runs (72 atoms): 11 s (18 k-points) and 25 s (60 k-points) on 16 vCPUs.", "r²SCAN single point with band energies, 2 runs (72 atoms, 18 k-points): 16 s (bands at 12 k-points) and 30 s (bands at 46 k-points) on 16 vCPUs (AMD EPYC).", "r²SCAN+SOC single point with band energies (72 atoms, 18 k-points, with a search for the band edges over many further k-points): 46 s on 16 vCPUs (AMD EPYC).", "Together these used 34 vCPU-minutes."]}}